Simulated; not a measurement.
{"material": "amorphous SiO₂/largely crystalline HfO₂ with an oxide layer of 50% Dy and 50% Ra, at 3.6×10¹⁴ cations/cm²", "family": "thinner and thicker dipole layers between amorphous silica and largely crystalline hafnia", "design": {"dopant": "Ra", "codopant": "Dy", "share": 50, "cations": 4}, "added_cations_1e14_per_cm2": {"Dy": 1.81, "Ra": 1.81}, "method": "Learned potentials made this structure. NEP89 quenched the two films, and PET-MAD relaxed them, and then, with every mass set to 25 u, melted the middle of the stack at 5000 K, held it at 3200 K for 4.5 ps, cooled it to 1400 K in 9 ps and then to 100 K, and relaxed it. r²SCAN in our DFT code at 500 eV (PAW, Γ point, dipole correction) then relaxed it for up to 12 steps, towards 0.12 eV/Å. Atoms tagged 0 stayed where the potentials put them, and those tagged 2 moved as one body. The undoped stacks' and crystalline oxides' values were calculated beforehand in our DFT code, with the same PAW files. A threshold shift is the vacuum step of a blank, which is the same stack with a layer of HfO₂, less this stack's. The learned potential is poor for open 4f shells, so it melted Y in place of Dy, and only the DFT relaxation tells the two apart. There Dy is trivalent, with its 4f electrons held in the core, so their levels are left out of the gap. The blank's layer has as many cations as this one. What HSE06 adds to the blank is taken from a blank with eight. No cell was tested for whether bonds still join the silica to the hafnia.", "check_against_measurements": "At this dose the method failed its check. With La, Al and Y, mean shifts from the blank were 0.165 V off, where predicting no shift gives 0.166, though the three came out in the measured order. From the stack with no layer, which wasn't the check's zero, they were 0.05 V off. The measured values were interpolated or scaled from other doses, and the other elements and quantities are unchecked at this one. Measured with Dy alone, in other stacks: about −0.25 V from a 1 nm cap, of which an unknown share reached the interface (Van Elshocht et al., Journal of Vacuum Science and Technology B 27, 209, 2009). No measured shift was compared for Ra.", "limits": "There is no silicon channel, gate metal or fixed charge, and the layer was put at the interface by hand. The potentials have no explicit long-range electrostatics. PET-MAD's energies favour large dipoles more than r²SCAN's do, so it probably exaggerates differences between layers. The slab's free faces can set its gap. The melt's height is fixed by an assumed volume for each oxide, which the added thickness mostly repeats.", "note": "This is one small glass. Its step scatters from glass to glass by 0.6 to 1.2 V, depending on the layer, so only the mean of many is a prediction. A state's shares are as our DFT code divides it among the atoms, and another division would give other shares.", "caution": "Some of these results are doubtful; see the notes after them.", "zero_of_the_shifts": "The blank only adds HfO₂ to HfO₂, which should shift nothing, yet its vacuum step lies 0.21 ± 0.05 V from that of the stack with no layer, for an unknown cause. So the zero of these shifts is unsure by about that much, and those from the blank were mostly more negative than the measured ones.", "threshold_shift_of_all_cells_V": {"mean": -0.518, "standard_error": 0.079, "cells": 128, "mean_from_the_stack_with_no_layer": -0.305}, "r2SCAN": {"vacuum_step_hafnia_less_silica_eV": -1.662, "slab_gap_eV": 3.366, "highest_filled_state_shares": {"O": 0.93, "Si": 0.04, "Hf": 0.0, "Ra": 0.02, "Dy": 0.0}, "lowest_empty_state_shares": {"O": 0.39, "Si": 0.0, "Hf": 0.61, "Ra": 0.0, "Dy": 0.0}, "threshold_shift_V": 0.24, "largest_force_left_eV_per_angstrom": 0.278, "dopants": {"Dy": {"effective_coordination_number": 5.17, "oxygen_bond_angstrom": 2.236, "share_of_its_oxygens_on_Si": 0.73, "share_of_its_oxygens_on_Hf": 0.64}, "Ra": {"effective_coordination_number": 4.42, "oxygen_bond_angstrom": 2.748, "share_of_its_oxygens_on_Si": 0.67, "share_of_its_oxygens_on_Hf": 0.67}}, "Si_O_Si_bridges": 41, "oxygens_on_one_Si": 14, "O_O_bonds": 0}, "HSE06_on_that_structure": {"vacuum_step_hafnia_less_silica_eV": -1.809, "slab_gap_eV": 4.432}, "structure_from_the_learned_potentials": {"cell_angstrom": [10.5, 10.5, 28.0], "elements": "O Si Si Si O O O Si O O O O O O O Si O O Si Si O O Si O O Si O O Si O Si O Si O Si O O O Si O O O O O Si Si O O O Si O O O O Si O O Si O O O O O Si O Si O Si Si Si O O O O Hf O O O Hf Hf O Hf O Hf Hf O O Hf O O O O Hf O O O O Hf Hf O O O Hf O O Hf O O O O Hf O Hf Hf O O Hf Hf Hf O O O O O O O O O Hf O O Hf Hf Hf Hf O O O O Hf O O O O O Ra Dy Ra Dy O O O O", "tags": "000101011001010100111011011100010111100000010000100101010111101011000101121212111112222212121112122222221121222112121211212212111121221211222111111111111", "positions_angstrom": [[7.743, 0.365, 5.52], [9.655, 6.299, 8.139], [7.18, 1.645, 6.396], [9.576, 10.059, 13.782], [1.966, 5.513, 5.722], [2.763, 4.093, 9.614], [10.245, 7.582, 7.354], [2.187, 9.263, 10.268], [1.066, 2.722, 10.92], [6.762, 8.245, 5.326], [7.498, 1.3, 7.974], [7.754, 1.969, 11.949], [8.402, 5.485, 7.489], [5.551, 10.303, 14.695], [0.429, 5.288, 8.061], [7.091, 3.16, 12.851], [3.124, 0.401, 6.747], [3.268, 7.054, 7.485], [3.532, 2.258, 15.831], [2.0, 4.044, 11.012], [8.82, 8.634, 14.138], [9.973, 4.476, 5.769], [4.452, 7.551, 10.914], [5.729, 7.71, 11.855], [5.882, 6.712, 7.313], [1.709, 6.842, 11.992], [9.046, 10.183, 12.2], [7.37, 10.36, 10.125], [1.796, 0.036, 7.617], [5.55, 1.588, 6.196], [4.544, 6.226, 8.071], [3.748, 8.99, 10.662], [3.195, 3.532, 8.163], [9.231, 6.713, 9.596], [4.285, 3.828, 13.25], [3.53, 3.032, 14.426], [5.489, 3.033, 12.524], [1.057, 1.199, 8.511], [6.973, 10.341, 8.522], [4.412, 6.795, 5.187], [4.245, 4.676, 7.689], [9.366, 8.758, 5.335], [4.045, 2.17, 8.272], [3.091, 3.996, 12.196], [7.913, 9.271, 5.915], [8.308, 4.665, 6.091], [7.144, 5.593, 5.288], [2.264, 9.379, 8.662], [1.167, 5.404, 11.41], [2.872, 6.86, 5.907], [5.365, 10.351, 8.164], [4.685, 6.591, 9.648], [7.734, 9.245, 7.564], [9.614, 1.228, 10.204], [6.051, 6.814, 5.702], [4.935, 5.158, 13.955], [7.751, 3.126, 6.065], [8.399, 0.713, 11.126], [1.548, 0.144, 10.84], [4.994, 2.324, 16.527], [9.004, 0.804, 14.624], [1.903, 3.441, 7.151], [0.644, 9.808, 14.021], [0.908, 4.65, 6.628], [2.289, 2.867, 16.655], [4.252, 10.008, 15.563], [0.64, 10.018, 6.646], [0.274, 8.526, 6.154], [4.538, 0.976, 7.314], [0.716, 1.347, 10.104], [1.712, 7.989, 5.517], [7.65, 4.664, 12.776], [3.379, 6.817, 11.986], [2.181, 5.728, 20.992], [8.892, 2.151, 18.803], [10.154, 2.233, 20.786], [8.68, 5.733, 15.546], [2.182, 9.229, 20.995], [5.398, 2.159, 18.532], [5.174, 5.814, 18.602], [7.318, 2.015, 17.597], [9.516, 5.845, 18.811], [7.168, 3.006, 14.523], [3.647, 9.227, 22.392], [6.312, 0.484, 21.29], [7.427, 2.235, 20.993], [4.899, 5.733, 20.808], [6.312, 7.482, 21.291], [4.63, 9.636, 17.12], [4.942, 0.481, 22.765], [1.254, 3.999, 19.238], [7.757, 3.984, 22.809], [0.022, 9.165, 18.353], [10.39, 2.168, 17.587], [8.671, 4.106, 18.953], [7.424, 9.234, 20.996], [7.34, 9.336, 16.627], [3.647, 2.227, 22.392], [8.904, 2.232, 22.373], [10.196, 7.483, 22.74], [7.756, 0.485, 22.808], [10.152, 5.732, 20.785], [3.646, 5.727, 22.39], [4.899, 9.233, 20.809], [0.192, 5.449, 17.364], [1.73, 2.244, 18.488], [2.499, 7.477, 22.809], [1.161, 0.306, 19.179], [2.499, 3.978, 22.808], [4.942, 7.479, 22.766], [1.067, 0.478, 21.273], [3.166, 0.712, 15.548], [1.436, 8.332, 15.216], [1.067, 3.977, 21.271], [1.887, 9.232, 17.308], [2.499, 0.477, 22.813], [8.371, 7.766, 15.837], [8.904, 5.731, 22.373], [2.099, 6.083, 17.921], [3.568, 7.428, 18.643], [10.197, 3.979, 22.741], [0.783, 7.389, 19.133], [10.194, 0.482, 22.741], [4.942, 3.981, 22.767], [6.263, 7.545, 19.18], [4.9, 2.234, 20.81], [3.555, 1.198, 18.622], [6.194, 0.391, 19.216], [3.341, 9.483, 18.606], [10.234, 8.5, 16.385], [2.182, 2.226, 20.995], [7.241, 9.231, 18.58], [1.066, 7.478, 21.271], [8.903, 9.232, 22.373], [6.832, 5.097, 15.114], [7.426, 5.733, 20.994], [8.921, 10.426, 18.708], [6.686, 7.099, 14.711], [7.757, 7.482, 22.807], [6.312, 3.983, 21.291], [10.152, 9.232, 20.786], [5.936, 3.971, 19.214], [2.156, 6.628, 16.056], [8.741, 7.693, 18.259], [3.432, 8.78, 14.847], [0.104, 3.822, 15.219], [4.8, 7.375, 13.829], [8.344, 7.06, 11.766], [7.108, 1.01, 15.615], [1.224, 7.096, 13.496], [1.342, 8.022, 10.92], [6.14, 5.521, 16.88], [3.578, 4.817, 18.071]]}, "structure_after_r2SCAN": {"cell_angstrom": [10.5, 10.5, 28.0], "elements": "O Si Si Si O O O Si O O O O O O O Si O O Si Si O O Si O O Si O O Si O Si O Si O Si O O O Si O O O O O Si Si O O O Si O O O O Si O O Si O O O O O Si O Si O Si Si Si O O O O Hf O O O Hf Hf O Hf O Hf Hf O O Hf O O O O Hf O O O O Hf Hf O O O Hf O O Hf O O O O Hf O Hf Hf O O Hf Hf Hf O O O O O O O O O Hf O O Hf Hf Hf Hf O O O O Hf O O O O O Ra Dy Ra Dy O O O O", "tags": "000101011001010100111011011100010111100000010000100101010111101011000101121212111112222212121112122222221121222112121211212212111121221211222111111111111", "positions_angstrom": [[7.743, 0.365, 5.52], [9.655, 6.299, 8.139], [7.18, 1.645, 6.396], [9.26, 9.335, 13.795], [1.966, 5.513, 5.722], [2.795, 3.942, 9.661], [10.245, 7.582, 7.354], [2.226, 9.167, 10.251], [0.85, 2.594, 10.814], [6.762, 8.245, 5.326], [7.498, 1.3, 7.974], [7.671, 1.379, 12.075], [8.402, 5.485, 7.489], [5.228, 9.12, 14.59], [0.429, 5.288, 8.061], [6.819, 2.426, 12.967], [3.124, 0.401, 6.747], [3.268, 7.054, 7.485], [3.176, 1.284, 15.662], [1.893, 3.819, 10.964], [8.666, 7.828, 14.114], [9.973, 4.476, 5.769], [4.384, 7.372, 10.966], [5.644, 7.311, 11.938], [5.882, 6.712, 7.313], [1.565, 6.651, 11.76], [8.876, 9.535, 12.185], [7.288, 10.134, 10.091], [1.796, 0.036, 7.617], [5.55, 1.588, 6.196], [4.544, 6.226, 8.071], [3.758, 8.845, 10.713], [3.195, 3.532, 8.163], [9.239, 6.685, 9.603], [4.029, 3.145, 13.241], [3.323, 2.151, 14.311], [5.255, 2.409, 12.45], [1.057, 1.199, 8.511], [6.973, 10.341, 8.522], [4.412, 6.795, 5.187], [4.245, 4.676, 7.689], [9.366, 8.758, 5.335], [4.045, 2.17, 8.272], [2.842, 3.575, 12.247], [7.913, 9.271, 5.915], [8.308, 4.665, 6.091], [7.144, 5.593, 5.288], [2.264, 9.379, 8.662], [1.086, 5.206, 11.187], [2.872, 6.86, 5.907], [5.365, 10.351, 8.164], [4.667, 6.504, 9.648], [7.734, 9.245, 7.564], [9.606, 0.778, 10.332], [6.051, 6.814, 5.702], [4.661, 4.44, 13.995], [7.751, 3.126, 6.065], [8.362, 0.205, 11.186], [1.618, 0.052, 10.854], [4.585, 1.242, 16.477], [8.525, -0.006, 14.637], [1.903, 3.441, 7.151], [0.327, 9.326, 14.148], [0.908, 4.65, 6.628], [1.88, 1.758, 16.482], [3.899, 8.996, 15.468], [0.64, 10.018, 6.646], [0.274, 8.526, 6.154], [4.538, 0.976, 7.314], [0.659, 1.15, 10.102], [1.712, 7.989, 5.517], [7.462, 3.896, 13.081], [3.229, 6.586, 11.915], [1.64, 4.508, 20.923], [8.536, 0.994, 18.739], [9.613, 1.013, 20.716], [8.294, 4.799, 16.023], [1.641, 8.009, 20.926], [4.947, 0.954, 18.474], [4.609, 4.672, 18.527], [6.86, 0.783, 17.656], [9.148, 4.669, 18.591], [6.709, 2.113, 14.61], [3.106, 8.008, 22.323], [5.771, -0.735, 21.222], [6.886, 1.016, 20.924], [4.358, 4.514, 20.739], [5.771, 6.262, 21.222], [4.285, 8.637, 17.009], [4.401, -0.738, 22.696], [0.623, 2.61, 19.207], [7.217, 2.765, 22.74], [-0.376, 8.075, 18.379], [9.915, 0.93, 17.386], [8.24, 2.958, 18.745], [6.883, 8.014, 20.927], [6.978, 8.324, 16.594], [3.106, 1.007, 22.324], [8.363, 1.013, 22.304], [9.655, 6.263, 22.671], [7.215, -0.734, 22.739], [9.612, 4.512, 20.716], [3.105, 4.508, 22.321], [4.358, 8.013, 20.74], [0.018, 4.257, 17.347], [1.252, 1.059, 18.291], [1.958, 6.257, 22.74], [0.603, -0.765, 19.125], [1.958, 2.758, 22.739], [4.402, 6.259, 22.697], [0.526, -0.742, 21.204], [2.875, -0.271, 15.3], [1.042, 7.608, 15.034], [0.526, 2.758, 21.202], [1.612, 7.985, 17.451], [1.958, -0.743, 22.744], [8.124, 6.878, 15.831], [8.363, 4.512, 22.304], [1.679, 5.441, 17.535], [3.286, 6.372, 18.605], [9.657, 2.76, 22.672], [0.316, 6.23, 19.064], [9.654, -0.738, 22.672], [4.402, 2.761, 22.698], [5.848, 6.358, 19.122], [4.359, 1.015, 20.741], [3.079, 0.06, 18.524], [5.58, -0.915, 19.153], [3.18, 8.382, 18.623], [9.932, 7.68, 16.38], [1.641, 1.006, 20.926], [6.847, 8.05, 18.543], [0.526, 6.259, 21.202], [8.362, 8.012, 22.304], [6.547, 4.224, 15.182], [6.885, 4.513, 20.925], [8.453, 9.302, 18.755], [6.597, 6.175, 14.637], [7.216, 6.262, 22.738], [5.771, 2.764, 21.222], [9.611, 8.012, 20.716], [5.341, 2.787, 19.121], [1.479, 5.736, 15.627], [8.375, 6.616, 18.151], [3.076, 7.751, 14.831], [-0.406, 2.62, 15.249], [4.726, 6.69, 13.789], [8.232, 6.318, 11.783], [6.642, 0.008, 15.599], [0.835, 6.837, 13.158], [1.344, 7.884, 10.725], [5.575, 4.537, 16.819], [2.938, 3.966, 17.784]]}, "notes_on_the_results": {"known_limit": "Where our DFT code holds a lanthanide's 4f shell in the core, it uses pslibrary's PAW files with an added f projector. That projector was set by agreement with VASP, so a repeat in VASP isn't wholly independent. "}, "run_times": ["melt and quench of 2 cells with the learned potential PET-MAD, 64 runs (153 atoms): 2,595 to 5,361 s each on 4 vCPUs (AMD EPYC, Intel Xeon).", "r²SCAN relaxation in our DFT code, 128 runs (153 atoms): 208 to 2,687 s each on 16 vCPUs (AMD EPYC, Intel Xeon).", "HSE06 single point in our DFT code, 4 runs (153 atoms): 413 to 945 s each on 16 vCPUs (AMD EPYC, Intel Xeon)."]}